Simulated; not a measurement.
{"formula": "LiInSi", "space_group": "F-43m", "property": "effective masses", "method": {"name": "r²SCAN without spin–orbit coupling or phonons, as the bare bands' conductivity masses, averaged over each edge's carriers at 300 K", "program": "The DFT code and BoltzTraP2 26.3.1", "known_error": "In our tests against HSE06 with spin–orbit coupling, r²SCAN's mean masses were 8% off for the electrons of 12 semiconductors and 13% off for the holes of nine, which were mostly too light."}, "notes": ["The distance to the next band is the least at one k-point, among the states within 0.1 eV of the edge.", "Spin–orbit coupling on its heavy atoms can change the masses markedly.", "Spin–orbit coupling splits a degenerate valence top, and in our tests on nine cubic crystals made the holes' density-of-states mass 1.8 times lighter."], "caution": "The crystal's structure or ground state is in some doubt; see the notes after the results.", "structure": {"cell": {"a": 6.233}, "sites": [["Li", "4a", 0, 0, 0], ["In", "4b", 0.5, 0.5, 0.5], ["Si", "4c", 0.25, 0.25, 0.25]], "relaxed_in": "r²SCAN", "starting_structure": "a calculated one from the Alexandria database"}, "values": {"electron_mass_mₑ": 0.31, "electron_density_of_states_mass_mₑ": 0.8, "effective_density_of_conduction_states_at_300_K_per_cm3": 1.8e+19, "conduction_bottom_at": "X", "distance_to_the_next_conduction_band_eV": 0.43, "hole_mass_mₑ": 0.17, "hole_density_of_states_mass_mₑ": 0.7, "effective_density_of_valence_states_at_300_K_per_cm3": 1.5e+19, "valence_top_at": "Γ", "distance_to_the_next_valence_band_eV": 0.0}, "ground_state": {"method": "r²SCAN", "program": "dft", "energy_above_hull_meV_per_atom": 37, "magnetic_order": "none"}, "notes_on_the_results": {"notes": ["Three bands meet at the valence top, to within 5 meV.", "The remaining notes are on the crystal's structure and ground state.", "In r²SCAN, a gap as narrow as this crystal's is often half the real one, or less."]}, "run_times": {"this_property": ["r²SCAN single point with band energies, 7 runs (3 atoms, 7×7×7 k-mesh): from 4 s (bands at 1 k-point) to 12 s (bands at 320 k-points) on 4 vCPUs (Intel Xeon), summing to 58 s.", "BoltzTraP2, band interpolation and Boltzmann transport (3 atoms, 5 bands, 676 irreducible k-points): 39 s on 4 vCPUs (AMD EPYC).", "Together these used 6.5 vCPU-minutes."]}}